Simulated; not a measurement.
{"formula": "Ba2PdAuP2", "space_group": "P-6m2", "property": "Mössbauer parameters", "of": {"nucleus": "197Au"}, "method": {"name": "r²SCAN+rVV10", "program": "dft", "known_error": "Those of linear gold(I) were 11 to 38% too small, and those of square-planar gold(III) up to 1.9 mm/s off, most of all where the measured one is near zero."}, "notes": ["Spin–orbit coupling is left out, which can move the gradients at and beside Au. In our tests it moved some heavy elements' by next to nothing, and Bi's in Bi₂Se₃ by over half.", "The line was fitted to shifts from −1.47 to +2.45 mm/s, so one outside that range may be further off."], "values": {"sites": {"Au": {"isomer_shift_mm_per_s": null, "quadrupole_splitting_mm_per_s": 5.32, "Vzz_1e21_V_per_m2": 50.2, "asymmetry": 0, "Vzz_axis": "along c"}}}, "structure": {"cell": {"a": 4.291, "c": 9.301}, "sites": [["Ba", "2g", 0, 0, 0.2412], ["Pd", "1c", "1/3", "2/3", 0], ["Au", "1f", "2/3", "1/3", 0.5], ["P", "1d", "1/3", "2/3", 0.5], ["P", "1e", "2/3", "1/3", 0]], "relaxed_in": "r²SCAN+rVV10", "starting_structure": "a calculated one from the Open Quantum Materials Database"}, "ground_state": {"method": "r²SCAN+rVV10", "program": "dft", "energy_above_hull_meV_per_atom": 11, "magnetic_order": "none"}, "notes_on_the_results": {"notes": ["The parameters are for atoms at rest. Velocities are for the γ ray of 77.3 keV. The splitting has the sign of eQVzz, for the ground level's tabulated quadrupole moment Q of +547 mb (Stone, IAEA, INDC(NDS)-0833, 2021).", "At Au the isomer shift comes out as +3.63 mm/s.", "By Löwdin's projections in the DFT code, Au's d orbitals hold 9.59 electrons, and dxy + dx²−y² − (dxz + dyz)/2 − dz² is −0.07, with z along the axis of Vzz. These counts move charge from anions to cations, so they compare only between sites with like neighbours, and to about 0.03 electron. A positive imbalance makes Vzz more positive, but uneven p orbitals, which aren't counted, often outweigh it.", "The isomer shift is against a source in Pt, from the density at the nucleus by a straight line that is fitted to the measured shifts of 12 sites. It misses those by nearly a fifth of their range, so the shift isn't given as a value."]}, "run_times": {"this_property": ["r²SCAN+rVV10 single point with electric field gradients (6 atoms, 3,249 k-points): 59 s on 4 vCPUs (Intel Xeon).", "r²SCAN+rVV10 single point with electric field gradients on a coarser k-mesh as a check (6 atoms, 1,575 k-points): 26 s on 4 vCPUs (Intel Xeon).", "r²SCAN+rVV10 single point (6 atoms, 864 k-points): 28 s on 4 vCPUs (AMD EPYC).", "Together these used 7.5 vCPU-minutes."]}}